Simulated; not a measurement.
{"formula": "KCaTiCl6", "space_group": "C2/c", "property": "magnetic ground state among collinear orders", "method": {"name": "r²SCAN+U+rVV10 (U = 1.4 eV on Ti)", "program": "dft", "known_error": "On oxides and halides with a U in our tests, it told rightly whether a magnet has a net moment or is an antiferromagnet in 158 of 184, missed measured ordered moments by 0.3 μB on average, and gave an order to 10 of 11 that really have none. Its competing phases and elements may have used any of our builds. Put on one zero, their energies agreed within 0.13 meV per atom in nine of ten, but about one magnetic run in fifty ended in another state."}, "notes": ["The moments are spins alone, and a site's is that within a sphere whose radius is about 0.4 of its atom's shortest bond.", "The crystal's structure is within 0.1 Å of space group P-31c.", "In our tests on five chlorides and bromides, the gap in r²SCAN with a U was up to 1.5 eV too narrow.", "A U can give moments to a compound with one d electron that really has none, as it does the metal SrVO₃, and VO₂, whose ions really pair.", "With a U, an order of the d orbitals can distort a crystal far more than it really does."], "caution": "Some of these results are doubtful; see the notes after them.", "values": {"magnetic_order": "ferromagnetic", "kind_of_order_is_decided_in_this_method": false, "net_moment_μB_per_formula_unit": 1.0, "magnetisation_T": 0.046, "site_moments_μB": {"Ti": 0.84}, "list_of_orders": [{"order": "parallel spins", "energy_meV_per_magnetic_atom": 0}, {"order": "spins opposed in half of the Ti–Ti pairs at 6.75 Å and all at 7.53 Å", "energy_meV_per_magnetic_atom": 0.0}, {"order": "spins opposed in half of the Ti–Ti pairs at 6.75 Å and half at 7.53 Å", "energy_meV_per_magnetic_atom": 0.0}, {"order": "spins opposed in none of the Ti–Ti pairs at 6.75 Å and half at 7.53 Å", "energy_meV_per_magnetic_atom": 0.0}, {"order": "spins opposed in all of the Ti–Ti pairs at 6.75 Å and none at 7.53 Å", "energy_meV_per_magnetic_atom": 0.2}]}, "structure": {"cell": {"a": 6.793, "b": 11.656, "c": 12.925, "beta": 90.34}, "sites": [["K", "4a", 0, 0, 0], ["Ca", "4e", 0, 0.3326, 0.25], ["Ti", "4e", 0, 0.6679, 0.25], ["Cl", "8f", 0.1324, 0.4844, 0.8608], ["Cl", "8f", 0.1623, 0.193, 0.8614], ["Cl", "8f", 0.2064, 0.1754, 0.3604]], "relaxed_in": "r²SCAN+U+rVV10 (U = 1.4 eV on Ti)", "starting_structure": "a calculated one from the Alexandria database"}, "ground_state": {"method": "r²SCAN+U+rVV10", "program": "dft", "energy_above_hull_meV_per_atom": 14}, "notes_on_the_results": {"notes": ["By their coarse meshes of k-points, the list's energies can be several meV off.", "The lowest orders that were compared lie within 1 meV per magnetic atom of each other, so in this method the crystal would order only below about 10 K, if at all, unless other pairs of spins couple more strongly.", "The crystal's relaxation began in space group P-31c with 18 atoms in the primitive cell, and didn't keep that symmetry.", "The magnetic order is undecided, since the lowest states are too close to rank with confidence. One of them has opposed spins and no net moment, and the values are for another.", "This is the lowest state found from ten collinear starts. The list's distances and energies, per Ti, are from rougher runs with fewer k-points, on the structure relaxed from parallel spins. In the rougher runs, an opposed order at 0.0 meV per Ti has a gap in r²SCAN+U+rVV10 that is 0.10 eV wider than parallel spins'. The list leaves out further states, from 0.0 up.", "The electrons with a U may settle in several states, and this is the lowest that a search found in this cell. The orbitals with a U have less symmetry than the starting structure, and the atoms were free to follow. A run that starts from free atoms' orbitals, with high parallel spins, ends instead in a metal. That lies 50 meV per atom above the lowest state that a search of the orbitals finds, with both on a starting guess that a learned potential had relaxed and DFT hadn't."]}}